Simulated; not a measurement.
{"formula": "PbIn2PaBr8", "space_group": "P2/m", "property": "magnetic ground state among collinear orders", "method": {"name": "r²SCAN+rVV10", "program": "dft", "known_error": "On compounds of Ce, Yb and the actinides in our tests, it told rightly whether a magnet has a net moment or is an antiferromagnet in 29 of 41, and gave moments to 30 of 43 that have no magnetic order. Its competing phases and elements may have used any of our builds. Put on one zero, their energies agreed within 0.13 meV per atom in nine of ten, but about one magnetic run in fifty ended in another state."}, "notes": ["The moments are spins alone, and a site's is that within a sphere whose radius is about 0.4 of its atom's shortest bond.", "The values with spin–orbit coupling rest on a further run, with no atom moved and the spins started along c. All the others leave it out.", "Few compounds of Pa have been made, so a missing competing phase is likelier than usual.", "A partly filled 5f shell has several states in r²SCAN, and a calculation can end in one that is up to 0.1 eV per atom above the lowest, with another gap and another ranking of the magnetic orders.", "The moments on protactinium are the spins alone, without the orbital moment, which opposes the spin and is usually as large or larger. The real moments on protactinium, and their order, may be quite different, or they may vanish.", "r²SCAN puts the filled 5f levels of protactinium too high and the empty ones too low, so the real gap may be much wider than r²SCAN's, as it was by 1.5 to 2 eV in our tests of three dioxides.", "With spin–orbit coupling a gap in r²SCAN+rVV10 is usually too narrow, so it needn't be nearer the real one than the gap without."], "caution": "Some of these results are doubtful; see the notes after them.", "structure": {"cell": {"a": 7.396, "b": 8.835, "c": 6.948, "beta": 93.95}, "sites": [["Pb", "1a", 0, 0, 0], ["In", "2l", 0.5, 0.2454, 0.5], ["Pa", "1b", 0, 0.5, 0], ["Br", "2m", 0.2318, 0, 0.3678], ["Br", "2n", 0.1917, 0.5, 0.3525], ["Br", "4o", 0.2325, 0.2675, 0.8783]], "relaxed_in": "r²SCAN+rVV10", "starting_structure": "a calculated one from the Alexandria database"}, "values": {"magnetic_order": "ferromagnetic", "kind_of_order_is_decided_in_this_method": false, "net_moment_μB_per_formula_unit": 1.0, "magnetisation_T": 0.026, "site_moments_μB": {"Pa": 0.96}, "with_spin_orbit": {"sizes_of_spin_moments_μB": {"Pa": 0.89}, "net_spin_moment_μB_per_formula_unit": 0.93}, "without_it_on_the_same_k_points": {"sizes_of_spin_moments_μB": {"Pa": 0.96}, "net_spin_moment_μB_per_formula_unit": 1.0}, "list_of_orders": [{"order": "spins opposed in none of the Pa–Pa pairs at 6.95 Å, all at 7.40 Å and all at 8.83 Å", "energy_meV_per_magnetic_atom": -0.1}, {"order": "spins opposed in none of the Pa–Pa pairs at 6.95 Å, all at 7.40 Å and none at 8.83 Å", "energy_meV_per_magnetic_atom": -0.1}, {"order": "spins opposed in all of the Pa–Pa pairs at 6.95 Å, none at 7.40 Å and all at 8.83 Å", "energy_meV_per_magnetic_atom": 0.0}, {"order": "spins opposed in none of the Pa–Pa pairs at 6.95 Å, none at 7.40 Å and all at 8.83 Å", "energy_meV_per_magnetic_atom": 0.0}, {"order": "parallel spins", "energy_meV_per_magnetic_atom": 0}]}, "ground_state": {"method": "r²SCAN+rVV10", "program": "dft", "energy_above_hull_meV_per_atom": 68}, "notes_on_the_results": {"notes": ["By their coarse meshes of k-points, the list's energies can be several meV off.", "The lowest orders that were compared lie within 1 meV per magnetic atom of each other, so in this method the crystal would order only below about 10 K, if at all, unless other pairs of spins couple more strongly.", "The magnetic order is undecided, since the lowest states are too close to rank with confidence. One of them has opposed spins and no net moment, and the values are for another.", "No state is clearly lower than this one, of those found from 13 collinear starts. The list's distances and energies, per Pa, are from rougher runs with fewer k-points, on the structure relaxed from parallel spins. With the full k-points, and relaxed only where that promised a gain, the best other state lies 0.1 meV per Pa lower. That is so slight that parallel spins are shown by convention. In the rougher runs, an opposed order at 0.0 meV per Pa has a gap in r²SCAN+rVV10 that is 0.07 eV wider than parallel spins'. The list leaves out further states, from 0.0 up."]}}